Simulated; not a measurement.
{"property": "energy of a planar fault", "host": "CuPd", "host_structure": "B2", "fault": "antiphase boundary on (1 1 0), with a shift of 1/2[1 -1 1]", "series": ["The antiphase boundary on (1 1 0), with a shift of 1/2[1 -1 1] in B2 crystals", "Planar faults in B2 CuPd"], "definition": "The energy is the excess over the perfect crystal, for each unit of the fault's area. As it relaxed, its two sides moved 0.5 Å sideways from the ideal structure's.", "method": "r²SCAN, with plane waves and PAW, in a periodic cell of 22 atoms with no vacuum, and one fault in its 23 Å. The learned potential PET-MAD relaxed 4 shaken starts, and 4 in cells doubled in the plane. r²SCAN relaxed the ideal structure, the potential's lowest and a shake of the best, with the atoms and the cell's third vector free. No atom was added or removed. The plane waves faded out smoothly about a cutoff of 450 eV, with Gaussian smearing of 0.2 eV, and energies are taken to zero width. It was relaxed on 14×10×2 (generalised) k-points, and its energy is on 27×19×4 (generalised). The DFT code's search for lower electronic states ran on each final structure, and included magnetic ones. PBEsol, RPBE and LDA repeated it as single points on r²SCAN's structures, at 360, 360 and 360 eV. The structures were scaled by 0.994 for PBEsol, 1.022 for RPBE and 0.983 for LDA, which brings the pure host to that functional's own volume. There is no spin–orbit coupling, and no vibration or temperature. Neighbours are listed out to 3.15 Å, or to 1.22 times the nearest one's distance if that is more.", "known_errors": "This method missed its check against measurements. On 15 faults in eight ordered metals the median error was 41% (57 mJ/m²), 13 were too high, seven of them twofold or more, and only 52 of 75 pairs were in the right order. Cells half as long again moved 14 faults' energies by 1.2 mJ/m² (0.5%) on average, and at most by 9 (2.5%). A search with about three times the starts changed none of 19 boundaries drawn at random. A metal's expansion is an estimate, corrected by the finer mesh's stress and a guessed stiffness, and can differ by 0.05 Å from its relaxed structure's.", "fault_energy_mJ_per_m2": {"r2SCAN": 152, "PBEsol": 144, "RPBE": 129, "LDA": 146}, "agreement": "The methods agree on the sign. They span 23, or 16% of their mean size.", "at_the_fault_r2SCAN": {"energy_for_each_cell_of_the_plane_meV": 119.5, "area_of_that_cell_ang2": 12.56, "on_the_coarser_mesh_mJ_per_m2": 151, "expansion_along_the_normal_ang": 0.01, "nearest_inequivalent_atoms": [{"element": "Pd", "height_ang": -5.22, "neighbours_ang": "2 Cu at 2.560, 6 Cu at 2.580, 2 Pd at 2.958, 2 Pd at 2.980, 2 Pd at 3.018", "bader_charge_e": -0.26}, {"element": "Cu", "height_ang": -5.18, "neighbours_ang": "4 Pd at 2.581, 4 Pd at 2.590, 1 Cu at 2.929, 1 Cu at 2.939, 2 Cu at 2.980, 2 Cu at 3.006", "bader_charge_e": 0.25}, {"element": "Cu", "height_ang": -3.14, "neighbours_ang": "4 Pd at 2.562, 2 Pd at 2.578, 2 Pd at 2.586, 1 Cu at 2.929, 1 Cu at 2.939, 2 Cu at 2.980, 1 Cu at 3.017, 1 Cu at 3.110", "bader_charge_e": 0.25}, {"element": "Pd", "height_ang": -3.06, "neighbours_ang": "2 Cu at 2.578, 2 Cu at 2.586, 2 Cu at 2.591, 2 Cu at 2.613, 1 Pd at 2.875, 1 Pd at 2.948, 2 Pd at 2.980, 2 Pd at 3.018", "bader_charge_e": -0.25}, {"element": "Pd", "height_ang": -1.05, "neighbours_ang": "2 Cu at 2.564, 2 Cu at 2.574, 2 Cu at 2.594, 1 Cu at 2.706, 2 Pd at 2.728, 1 Pd at 2.875, 1 Pd at 2.948, 2 Pd at 2.980", "bader_charge_e": -0.22}, {"element": "Cu", "height_ang": -0.92, "neighbours_ang": "2 Cu at 2.504, 2 Pd at 2.574, 2 Pd at 2.594, 2 Pd at 2.613, 1 Pd at 2.706, 2 Cu at 2.980, 1 Cu at 3.017, 1 Cu at 3.110", "bader_charge_e": 0.22}, {"element": "Cu", "height_ang": 1.05, "neighbours_ang": "2 Cu at 2.504, 2 Pd at 2.574, 2 Pd at 2.594, 2 Pd at 2.613, 1 Pd at 2.706, 2 Cu at 2.980, 1 Cu at 3.017, 1 Cu at 3.110", "bader_charge_e": 0.22}, {"element": "Pd", "height_ang": 1.19, "neighbours_ang": "2 Cu at 2.564, 2 Cu at 2.574, 2 Cu at 2.594, 1 Cu at 2.706, 2 Pd at 2.728, 1 Pd at 2.875, 1 Pd at 2.948, 2 Pd at 2.980", "bader_charge_e": -0.22}, {"element": "Pd", "height_ang": 3.2, "neighbours_ang": "2 Cu at 2.578, 2 Cu at 2.586, 2 Cu at 2.591, 2 Cu at 2.613, 1 Pd at 2.875, 1 Pd at 2.948, 2 Pd at 2.980, 2 Pd at 3.018", "bader_charge_e": -0.25}, {"element": "Cu", "height_ang": 3.28, "neighbours_ang": "4 Pd at 2.562, 2 Pd at 2.578, 2 Pd at 2.586, 1 Cu at 2.929, 1 Cu at 2.939, 2 Cu at 2.980, 1 Cu at 3.017, 1 Cu at 3.110", "bader_charge_e": 0.25}]}, "starts_on_the_coarser_mesh_r2SCAN": [{"start": "the ideal structure", "atoms": 22, "energy_mJ_per_m2": 164, "sideways_move_from_the_ideal_ang": 0.0}, {"start": "the potential's lowest", "atoms": 22, "energy_mJ_per_m2": 151, "sideways_move_from_the_ideal_ang": 0.51, "ended": "as the one given"}, {"start": "the potential's lowest", "atoms": 22, "energy_mJ_per_m2": 164, "sideways_move_from_the_ideal_ang": 0.0}, {"start": "a shake of the best", "atoms": 22, "energy_mJ_per_m2": 152, "sideways_move_from_the_ideal_ang": 0.51}], "perfect_crystal_r2SCAN": {"space_group": "Pm-3m (221)", "unstrained_cell_to_which_the_indices_refer": {"a_ang": 2.98, "b_ang": 2.98, "c_ang": 2.98, "alpha": 90.0, "beta": 90.0, "gamma": 90.0}, "bulk_modulus_at_fixed_shape_and_sites_GPa": 173, "atoms": [{"element": "Cu", "neighbours_ang": "8 Pd at 2.581, 6 Cu at 2.980", "bader_charge_e": 0.25}, {"element": "Pd", "neighbours_ang": "8 Cu at 2.581, 6 Pd at 2.980", "bader_charge_e": -0.25}]}, "structure_r2SCAN": {"space_group": "C2/m (12)", "cell_ang": [[2.98, 0.0, 0.0], [0.0, 4.214, 0.0], [-1.49, -0.51, 23.19]], "atoms_ang": ["Cu 0.003 2.395 1.052", "Pd 1.493 0.288 1.040", "Cu 0.003 0.290 3.138", "Pd 1.493 2.397 3.166", "Cu 0.003 2.399 5.282", "Pd 1.493 0.292 5.242", "Cu 0.003 0.298 7.324", "Pd 1.493 2.401 7.402", "Cu 0.003 2.338 9.547", "Pd 1.493 0.243 9.411", "Cu 1.493 1.940 11.519", "Pd 0.003 -0.180 11.656", "Cu 1.493 -0.235 13.742", "Pd 0.003 1.877 13.665", "Cu 1.493 1.879 15.784", "Pd 0.003 -0.228 15.824", "Cu 1.493 -0.226 17.929", "Pd 0.003 1.881 17.901", "Cu 1.493 1.883 20.014", "Pd 0.003 -0.224 20.026", "Cu 1.493 -0.223 22.128", "Pd 0.003 1.884 22.128"]}, "run_times": ["r²SCAN relaxation of the perfect crystal, in the DFT code (2 atoms): 21 s on 8 vCPUs (AMD EPYC).", "a search of a boundary's structures on the learned potential PET-MAD (22 atoms): 37 s on 16 vCPUs (Intel Xeon).", "r²SCAN relaxation of a fault, with single points of it and of the perfect crystal, in the DFT code (22 atoms): 1,032 s on 16 vCPUs (AMD EPYC).", "PBEsol search for the perfect crystal's volume, in the DFT code (2 atoms): 13 s on 8 vCPUs (AMD EPYC 9755).", "PBEsol single points on r²SCAN's structures, in the DFT code (22 atoms): 510 s on 16 vCPUs (Intel Xeon 6975P-C).", "RPBE search for the perfect crystal's volume, in the DFT code (2 atoms): 22 s on 8 vCPUs (AMD EPYC 9755).", "RPBE single points on r²SCAN's structures, in the DFT code (22 atoms): 600 s on 16 vCPUs (Intel Xeon 6975P-C).", "LDA search for the perfect crystal's volume, in the DFT code (2 atoms): 9 s on 8 vCPUs (AMD EPYC 9755).", "LDA single points on r²SCAN's structures, in the DFT code (22 atoms): 769 s on 16 vCPUs (Intel Xeon 6975P-C)."]}